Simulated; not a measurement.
{"formula": "Sr2La4Mg2RuO12", "space_group": "P4/nmm", "property": "band gap", "method": {"name": "HSE06, without phonons or spin–orbit coupling", "program": "dft", "known_error": "In our tests HSE06 and r²SCAN disagreed on which magnets are half-metals, as on Co₂MnSi and Co₂FeSi, and we have no test of one spin's gap against measurement."}, "notes": ["HSE06 exaggerates a metal's splitting of the spins, and can make a half-metal of one that really has no such gap, or no moments.", "The calculation keeps the crystal's symmetry, so it could miss a gap that needs orbitals or charges to order, or atoms to pair.", "Spin–orbit coupling, which is left out, can open a gap in a partly filled 4d or 5d shell.", "The remaining notes are on the crystal's structure and ground state.", "Without a U, r²SCAN can turn an insulating oxide or halide with moments into a metal.", "r²SCAN can give a metal moments that are too large, or that the real one lacks, and can choose the wrong order."], "caution": "The crystal's structure or ground state is in some doubt; see the notes after the results.", "values": {"band_gap_eV": 0.0, "gap_of_one_spin_eV": 1.59}, "structure": {"origin_choice": 2, "cell": {"a": 3.886, "c": 37.801}, "sites": [["Sr", "2c", 0.25, 0.25, 0.0348], ["Sr", "2c", 0.25, 0.25, 0.1321], ["La", "2c", 0.25, 0.25, 0.3715], ["La", "2c", 0.25, 0.25, 0.4625], ["La", "2c", 0.25, 0.25, 0.7035], ["La", "2c", 0.25, 0.25, 0.7948], ["Mg", "2c", 0.25, 0.25, 0.2505], ["Mg", "2c", 0.25, 0.25, 0.583], ["Ru", "2c", 0.25, 0.25, 0.916], ["O", "2c", 0.25, 0.25, 0.194], ["O", "2c", 0.25, 0.25, 0.3099], ["O", "2c", 0.25, 0.25, 0.5242], ["O", "2c", 0.25, 0.25, 0.6419], ["O", "2c", 0.25, 0.25, 0.861], ["O", "2c", 0.25, 0.25, 0.9703], ["O", "4f", 0.75, 0.25, 0.0835], ["O", "4f", 0.75, 0.25, 0.2509], ["O", "4f", 0.75, 0.25, 0.417]], "relaxed_in": "r²SCAN", "starting_structure": "a calculated one from the Materials Project"}, "ground_state": {"method": "r²SCAN", "program": "dft", "energy_above_hull_meV_per_atom": 42, "band_gap_eV": 0.0, "magnetic_order": "ferromagnetic", "kind_of_order_is_decided_in_this_method": false}, "notes_on_the_results": {"notes": ["It is a half-metal in HSE06: the majority spin has a gap of 1.59 eV, with the Fermi level about 0.9 eV above the gap's lower edge.", "In r²SCAN it is a half-metal too.", "The remaining notes are on the crystal's structure and ground state.", "The crystal's relaxation began in space group C2/m with 42 atoms in the primitive cell, and ended within 0.03 Å of the higher symmetry of space group P4/nmm.", "The magnetic order is undecided, since the lowest states are too close to rank with confidence.", "The ground state leaves out spin–orbit coupling, which is strong on Ru, and can change or remove the moments, and with them the order and any gap."]}, "run_times": {"this_property": ["HSE06 single point with band energies, 2 runs (42 atoms, 36 k-points, bands at 6 k-points, spin-polarised): 2.7 to 6.2 min each on 32 vCPUs.", "PBEsol+U single point, 6 runs (42 atoms, 15 k-points, spin-polarised): 31 to 55 s each on 4 vCPUs (Intel Xeon), summing to 4.3 min.", "PBEsol+U search for the lowest filling of the orbitals (42 atoms, 15 k-points, spin-polarised, light settings): 17 min on 16 vCPUs (Intel Xeon).", "Together these used 9.5 vCPU-hours."]}}